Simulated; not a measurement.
{"material": "amorphous La₂O₃", "defect": "H in place of O", "method": "These results are calculated by density functional theory, in the hybrid HSE06 unless a key names another functional. The film is modelled by 6 periodic cells, with no surface, which were chosen from 9 for a low energy and a wide gap. First the learned potential PET-MAD-S 1.6 quenched them from the melt at about 400 K/ps, with springs to keep hot anions from pairing. r²SCAN then aged each by keeping whichever of over 100 local disturbances lowered it, and r²SCAN+rVV10 relaxed it to zero stress. Plain r²SCAN then relaxed its atoms once more. Each site is a random O atom of a cell. The film only relaxes about the defect, and isn't melted or annealed with it, so an impurity that was there during growth may be bonded otherwise. Our plane-wave PAW DFT code relaxed each charge at fixed volume and spin, first in r²SCAN (500 eV) from distorted starts and from the neighbouring charges' structures, and then in HSE06 (450 eV) from the best of those, at Γ. Spin–orbit coupling and zero-point motion are left out. Charged cells have Kumagai and Oba's correction, and vertical levels that of Gake et al., both in our own code, with the film's dielectric constants from perturbation theory in r²SCAN, at Γ in one to three of its cells.", "known_error": "In our tests, mostly on vacancies, H and main-group guests in oxides and nitrides, a site's thermodynamic level in HSE06 moved by 0.05 eV in VASP at the same structures (root mean square), by 0.2 in a cell four times as large, and by 0.2 with 60% more starts, which moved a mean of six sites by 0.1. Most hardly moved, and a few by 1 eV or more. Those starts moved HSE06's vertical levels by 0.4 eV, and formation energies in both HSE06 and r²SCAN by 0.2, apart from two sites in Si₃N₄. Where we compared them, HSE06's gaps of such cells lay from about 1.5 eV under measured ones (SiO₂ and AlN) to about 1 over (Nb₂O₅), so whether a level near an edge is in a real film's gap isn't settled.", "check_against_measurements": "In HSE06, eleven vertical levels in amorphous oxides were 0.9 eV from measured absorption, photoemission and detrapping energies (root mean square), which misses our bar of 0.6, though an absorption also has the attraction that these leave out. The error in a change was 1.2 eV, against 2.1 for predicting none. HSE06's thermodynamic levels in two silicate glasses failed against redox potentials in melts: under 80% of pairs were in order, and changes were worse than predicting none. A melt compensates each charge and these cells don't, and the errors follow the defect's charge, by about 1 eV for each unit.", "definitions": "A level is the Fermi level at which two relaxed charges are equal in energy, whatever barrier lies between them. A vertical level keeps the atoms of its first charge, and has no attraction between electron and hole. Each method's edges are its own highest filled and lowest empty levels of the same cell with nothing added. They can be tail states, and they and the film's own traps can lie on the miscoordinated atoms that a fast quench leaves. U is the level at which a charge gains an electron less that at which it loses one. It is given only at sites where every carrier is on or beside the defect, so its mean needn't be the difference of the mean levels. A carrier counts as spread if under about half of it lies in a sphere of 15 atoms' volume. So small a cell can't hold a shallow, hydrogen-like state. A state with no unpaired electron is spin-restricted. Each method has its own state of each charge, which is the lowest that it found, except that one with a spread carrier has to be 0.7 eV lower to count, and one with a carrier trapped elsewhere 0.5 eV. Charges that weren't tried can be lower, as the film itself can trap further carriers. A bond is any contact within 0.45 Å of the covalent radii's sum that no third atom bridges at over 80°. Formation energies have the Fermi level at the method's own valence edge, and exchange atoms with H₂ molecules and O₂ molecules. They leave out what the glass itself gained, where undoing the defect shows a gain.", "charges_tried": ["+1", "0", "−1"], "sites": 5, "further_sites_left_out_as_their_cells_began_to_crystallise_in_the_search": ["site 1 of 6"], "levels": [{"charges": "+1/0", "above_valence_edge_in_hse06_ev": {"mean": 4.16, "standard_deviation": 0.23, "sites": 5}, "below_conduction_edge_in_hse06_ev": {"mean": 0.56, "standard_deviation": 0.16, "sites": 5}, "above_valence_edge_by_site_in_hse06_ev": [4.45, 4.22, 4.27, 3.99, 3.89], "above_valence_edge_where_all_carriers_are_on_or_beside_the_defect_in_hse06_ev": {"mean": 4.31, "standard_deviation": 0.12, "sites": 3}, "above_valence_edge_in_r2scan_ev": {"mean": 3.43, "standard_deviation": 0.2, "sites": 5}, "notes_on_hse06": ["At 3 of the 5 sites the spin changes on the atoms beside the H, and hardly on the H itself.", "At 2 of the 5 sites a carrier lies mainly on the film's atoms beyond the defect's first neighbours at charge 0, in a trap that the film has anyway or that the defect made."]}, {"charges": "0/−1", "above_valence_edge_in_hse06_ev": {"mean": 4.01, "standard_deviation": 0.05, "sites": 5}, "below_conduction_edge_in_hse06_ev": {"mean": 0.72, "standard_deviation": 0.1, "sites": 5}, "above_valence_edge_by_site_in_hse06_ev": [4.0, 3.95, 4.02, 4.09, 3.99], "above_valence_edge_in_r2scan_ev": {"mean": 3.3, "standard_deviation": 0.19, "sites": 5}, "notes_on_hse06": ["At 3 of the 5 sites a carrier lies mainly on the film's atoms beyond the defect's first neighbours at charge −1, in a trap that the film has anyway or that the defect made.", "At 2 of the 5 sites a carrier lies mainly on the film's atoms beyond the defect's first neighbours at charge 0 and −1, in a trap that the film has anyway or that the defect made."]}, {"charges": "+1/−1", "above_valence_edge_in_hse06_ev": {"mean": 4.09, "standard_deviation": 0.11, "sites": 5}, "below_conduction_edge_in_hse06_ev": {"mean": 0.64, "standard_deviation": 0.05, "sites": 5}, "above_valence_edge_by_site_in_hse06_ev": [4.22, 4.09, 4.14, 4.04, 3.94], "above_valence_edge_in_r2scan_ev": {"mean": 3.37, "standard_deviation": 0.12, "sites": 5}, "notes_on_hse06": ["At all 5 sites a carrier lies mainly on the film's atoms beyond the defect's first neighbours at charge −1, in a trap that the film has anyway or that the defect made."]}], "vertical_levels": [{"from_charge": "0", "to_charge": "+1", "above_valence_edge_in_hse06_ev": {"mean": 3.23, "standard_deviation": 0.13, "sites": 3}, "below_conduction_edge_in_hse06_ev": {"mean": 1.54, "standard_deviation": 0.05, "sites": 3}, "above_valence_edge_by_site_in_hse06_ev": [3.34, 3.09, 3.26, null, null], "notes_on_hse06": ["At 2 of the 5 sites there is no value, as a carrier lay away from the defect, the orbital nearest the gap wasn't the defect's, the changed state wasn't found on it, or a calculation failed. The mean leaves such sites out."]}], "states_in_hse06": [{"charge": "+1", "sites_where_it_is_the_lowest_of_the_charges_tried_somewhere_in_the_gap": 5, "sites_by_unpaired_electrons": {"0": 5}, "bonds_of_the_added_H": {"La": {"mean_number": 3.6, "mean_length_angstrom": 2.48}}, "formation_energy_in_hse06_ev": {"mean": 0.97, "standard_deviation": 0.25, "sites": 5}, "formation_energy_in_r2scan_ev": {"mean": 1.92, "standard_deviation": 0.23, "sites": 5}}, {"charge": "0", "sites_by_where_its_carriers_lie": {"on or beside the defect": 3, "some trapped elsewhere in the film": 2}, "sites_where_it_is_the_lowest_of_the_charges_tried_somewhere_in_the_gap": 2, "sites_by_unpaired_electrons": {"1": 5}, "sites_by_element_with_most_spin": {"La": 4, "H": 1}, "the_guests_spin_and_bonds_are_of": "the 3 of these sites with no carrier elsewhere", "spin_on_the_added_H_where_the_state_has_unpaired_electrons": {"mean": 0.13, "standard_deviation": 0.01, "sites": 3}, "bonds_of_the_added_H": {"La": {"mean_number": 4.0, "mean_length_angstrom": 2.45}}, "formation_energy_in_hse06_ev": {"mean": 5.14, "standard_deviation": 0.44, "sites": 5}, "formation_energy_in_r2scan_ev": {"mean": 5.35, "standard_deviation": 0.41, "sites": 5}}, {"charge": "−1", "sites_by_where_its_carriers_lie": {"some trapped elsewhere in the film": 5}, "sites_where_it_is_the_lowest_of_the_charges_tried_somewhere_in_the_gap": 5, "sites_by_unpaired_electrons": {"2": 4, "0": 1}, "sites_by_element_with_most_spin": {"La": 4}, "spin_on_the_added_H_where_the_state_has_unpaired_electrons": {"mean": 0.03, "standard_deviation": 0.06, "sites": 4}, "bonds_of_the_added_H": {"La": {"mean_number": 3.8, "mean_length_angstrom": 2.5}}, "formation_energy_in_hse06_ev": {"mean": 9.15, "standard_deviation": 0.41, "sites": 5}, "formation_energy_in_r2scan_ev": {"mean": 8.65, "standard_deviation": 0.36, "sites": 5}}], "film": {"cells": 6, "atoms_in_a_cell": {"La": 42, "O": 63}, "atoms_of_all_its_cells_by_number_of_bonds_in_r2scan": {"La": {"5": 21, "6": 139, "7": 86, "8": 6}, "O": {"3": 15, "4": 277, "5": 82, "6": 4}}, "density_in_r2scan_rvv10_g_per_cm3": 6.2, "static_dielectric_constant_in_r2scan": 27.33, "electronic_dielectric_constant_in_r2scan": 4.31, "gap_in_hse06_ev": 4.76, "gap_in_r2scan_ev": 3.74, "cells_found_to_trap_one_hole_stably_with_nothing_added_in_hse06": "6 of 6", "level_of_that_hole_above_valence_edge_in_hse06_ev": {"mean": 0.87, "standard_deviation": 0.08, "sites": 6}, "cells_found_to_trap_one_electron_stably_with_nothing_added_in_hse06": "6 of 6", "level_of_that_electron_above_valence_edge_in_hse06_ev": {"mean": 4.09, "standard_deviation": 0.18, "sites": 6}}, "run_times": ["a batch of r²SCAN relaxations in our DFT code, 109 runs (105 atoms): 15 to 1,033 s each on 16 vCPUs (AMD EPYC).", "a batch of HSE06 relaxations in our DFT code, 42 runs (2 to 105 atoms): 13 to 2,612 s each on 16 vCPUs (AMD EPYC, Intel Xeon).", "a batch of HSE06 single points in our DFT code, 3 runs (105 atoms): 40 to 49 s each on 16 vCPUs (AMD EPYC)."]}